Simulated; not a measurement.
{"formula": "MnPd7P2", "space_group": "I4/mmm", "property": "Bader charges", "method": {"name": "r²SCAN, with Bader's analysis of the density", "program": "our DFT code", "known_error": "In our tests on over 100 crystals, our DFT code's and VASP's mean charges of an element differed by 0.01 e in the median, and by about 0.3 e at most, in perchlorates, where our DFT code's match a calculation with all the electrons."}, "notes": ["Sites are numbered by element in the order of the structure's list, and are given only where an element's atoms differ by 0.05 e or more.", "A Bader charge is not an oxidation state: in a salt it's usually smaller, and in an alloy it also counts how the atoms share the space.", "Our own script averages the atoms' charges, and gives any maximum of the density on a bond between two like atoms of a non-metal or metalloid to those atoms.", "Electrons between the atoms, as in an electride, count as an atom's unless the density has a maximum there.", "The remaining notes are on the crystal's structure and ground state.", "r²SCAN can give a metal moments that are too large, or that the real one lacks, and can choose the wrong order."], "values": {"mean_charges_e": {"Mn": 0.96, "Pd": -0.15, "P": 0.04}, "charges_of_unlike_sites_e": {"Pd1": -0.38, "Pd2": 0.05, "Pd3": -0.19}, "mean_basin_volumes_Å3": {"Mn": 11.3, "Pd": 16.3, "P": 12.7}}, "structure": {"cell": {"a": 3.94, "c": 19.409}, "sites": [["Mn", "2a", 0, 0, 0], ["Pd", "2b", 0, 0, 0.5], ["Pd", "4d", 0, 0.5, 0.25], ["Pd", "8g", 0, 0.5, 0.1035], ["P", "4e", 0, 0, 0.3292]], "relaxed_in": "r²SCAN", "starting_structure": "a calculated one from the Alexandria database"}, "ground_state": {"method": "r²SCAN", "program": "our DFT code", "energy_above_hull_meV_per_atom": 16, "magnetic_order": "ferromagnetic"}, "run_times": {"this_property": ["Our DFT code, r²SCAN single point with Bader charges (10 atoms, 784 k-points, spin-polarised): 35 s on 16 vCPUs (AMD EPYC)."]}}